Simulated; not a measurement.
{"formula": "C22H20N2O3", "space_group": "P1", "property": "band gap", "method": {"name": "HSE06, without phonons or spin–orbit coupling, but for the values that name the coupling", "program": "dft", "known_error": ""}, "notes": ["Coordinates of k are in the reciprocal axes of the conventional cell."], "structure": {"cell": {"a": 7.235, "b": 7.918, "c": 8.866, "alpha": 65.4, "beta": 71.75, "gamma": 81.04}, "sites": [["C", "1a", 0, 0, 0], ["C", "1a", 0.0124, 0.6313, 0.6363], ["C", "1a", 0.0943, 0.1549, 0.3803], ["C", "1a", 0.1451, 0.4855, 0.2303], ["C", "1a", 0.1785, 0.1107, 0.8876], ["C", "1a", 0.2091, 0.3079, 0.3196], ["C", "1a", 0.2414, 0.2355, 0.9335], ["C", "1a", 0.2836, 0.0886, 0.7353], ["C", "1a", 0.4069, 0.3376, 0.8281], ["C", "1a", 0.4513, 0.1877, 0.6324], ["C", "1a", 0.513, 0.3135, 0.6774], ["C", "1a", 0.6426, 0.7407, 0.7868], ["C", "1a", 0.6641, 0.9335, 0.0141], ["C", "1a", 0.6814, 0.7246, 0.6296], ["C", "1a", 0.7384, 0.7336, 0.0371], ["C", "1a", 0.7892, 0.7077, 0.8681], ["C", "1a", 0.827, 0.0705, 0.9237], ["C", "1a", 0.848, 0.3597, 0.2559], ["C", "1a", 0.8672, 0.6709, 0.5533], ["C", "1a", 0.9138, 0.183, 0.3479], ["C", "1a", 0.9625, 0.5135, 0.1981], ["C", "1a", 0.9742, 0.6511, 0.7922], ["H", "1a", 0.0894, 0.6223, 0.8541], ["H", "1a", 0.1566, 0.5862, 0.5793], ["H", "1a", 0.146, 0.0158, 0.4475], ["H", "1a", 0.1609, 0.2526, 0.0519], ["H", "1a", 0.2339, 0.6038, 0.1865], ["H", "1a", 0.2357, -0.0088, 0.6993], ["H", "1a", 0.351, 0.289, 0.3416], ["H", "1a", 0.4544, 0.4342, 0.8654], ["H", "1a", 0.5351, 0.1645, 0.5176], ["H", "1a", 0.4963, 0.7795, 0.8466], ["H", "1a", 0.5513, 0.9746, 0.9465], ["H", "1a", 0.5662, 0.7527, 0.5673], ["H", "1a", 0.6444, 0.39, 0.5965], ["H", "1a", 0.6195, 0.6431, 0.1307], ["H", "1a", 0.7091, 0.3753, 0.2287], ["H", "1a", 0.7752, 0.2062, 0.9268], ["H", "1a", 0.824, 0.0652, 0.3914], ["H", "1a", 0.8747, 0.0877, 0.7882], ["H", "1a", 0.898, 0.6588, 0.4304], ["H", "1a", 0.9623, -0.0018, 0.1302], ["O", "1a", 0.0529, 0.8139, 0.0087], ["O", "1a", 0.4302, 0.8136, 0.2832], ["O", "1a", 0.5892, 0.0484, 0.2354], ["N", "1a", 0.5531, 0.9316, 0.1931], ["N", "1a", 0.8935, 0.6953, 0.1202]], "relaxed_in": "r²SCAN+rVV10", "starting_structure": "a measured one from the Crystallography Open Database"}, "values": {"band_gap_eV": 3.16, "gap_type": "direct", "valence_top_at": "Γ", "conduction_bottom_at": "Γ", "least_direct_gap_eV": 3.16, "band_gap_with_spin_orbit_eV": 3.16}, "ground_state": {"method": "r²SCAN+rVV10", "program": "dft", "energy_above_hull_meV_per_atom": 289, "band_gap_eV": 2.06, "magnetic_order": "none"}, "notes_on_the_results": {"notes": ["The valence bands are as high at the zone-boundary point k = (0.5, 0, 0.5), to within 0.01 eV.", "Spin–orbit coupling doesn't change the gap in r²SCAN on this structure, and so is taken not to change HSE06's."]}, "run_times": {"this_property": ["HSE06 single point with band energies (47 atoms, 36 k-points, bands at 6 k-points): 33 s on 32 vCPUs (AMD EPYC).", "r²SCAN single point, 2 runs (47 atoms): 10 s (36 k-points) and 33 s (100 k-points) on 16 vCPUs (AMD EPYC).", "r²SCAN single point with band energies, 2 runs (47 atoms, 36 k-points): 12 s (bands at 30 k-points) and 39 s (bands at 125 k-points) on 16 vCPUs (AMD EPYC).", "r²SCAN+SOC single point with band energies (47 atoms, 36 k-points, with a search for the band edges over many further k-points): 64 s on 16 vCPUs (AMD EPYC).", "Together these used 60 vCPU-minutes.", "Of these, the runs added for a study of the band edges with spin–orbit coupling (methods run: r²SCAN, r²SCAN+SOC) used 42 vCPU-minutes.", "A calculation may also rest on runs that weren't added for it."]}}